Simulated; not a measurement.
{"formula": "CsTlRuBr6", "space_group": "P312", "property": "effective masses", "method": {"name": "r²SCAN+rVV10 without spin–orbit coupling or phonons, as the bare bands' conductivity masses, averaged over each edge's carriers at 300 K", "program": "The DFT code and BoltzTraP2 26.3.1"}, "notes": ["A carrier's mass is the harmonic mean over directions.", "The distance to the next band is the least at one k-point, among the states within 0.1 eV of the edge.", "A density-of-states mass gives the effective density of states at 300 K, and can lie under the conductivity mass where a band isn't parabolic.", "Spin–orbit coupling on its heavy atoms can change the masses markedly."], "caution": "Some of these results are doubtful; see the notes after them.", "values": {"electron_mass_mₑ": 6.9, "electron_masses_by_direction_mₑ": {"in the ab plane": 13, "along c": 3.5}, "electron_density_of_states_mass_mₑ": 4.4, "effective_density_of_conduction_states_at_300_K_per_cm3": 2.3e+20, "conduction_bottom_at": "Γ", "distance_to_the_next_conduction_band_eV": 1.28, "hole_mass_mₑ": 7.8, "hole_masses_by_direction_mₑ": {"in the ab plane": 5.9, "along c": 24}, "hole_density_of_states_mass_mₑ": 15, "effective_density_of_valence_states_at_300_K_per_cm3": 1.5e+21, "valence_top_at": "M", "distance_to_the_next_valence_band_eV": 0.01}, "structure": {"cell": {"a": 6.994, "c": 7.916}, "sites": [["Cs", "1a", 0, 0, 0], ["Tl", "1d", "1/3", "2/3", 0.5], ["Ru", "1f", "2/3", "1/3", 0.5], ["Br", "6l", 0.3776, 0.0392, 0.6829]], "relaxed_in": "r²SCAN+rVV10", "starting_structure": "a calculated one from the Alexandria database"}, "ground_state": {"method": "r²SCAN+rVV10", "program": "dft", "energy_above_hull_meV_per_atom": 103, "magnetic_order": "none"}, "notes_on_the_results": {"notes": ["The remaining notes are on the crystal's structure and ground state.", "At its size, the gap in r²SCAN+rVV10 is typically 20 to 40% too narrow, by our tests, and can be under half the real one."], "on_the_method": {"known_error": "We have no test on bands as narrow as its electrons' and holes', whose masses depend strongly on the functional, and whose real carriers often hop as small polarons."}}, "run_times": {"this_property": ["r²SCAN+rVV10 single point with band energies (9 atoms, 81 k-points, bands at 33 k-points): 34 s on 4 vCPUs (Intel Xeon).", "r²SCAN+rVV10 single point with band energies, 4 runs (9 atoms, 81 k-points): from 19 s (bands at 190 k-points) to 63 s (bands at 320 k-points) on 16 vCPUs (Intel Xeon), summing to 2.3 min.", "BoltzTraP2, band interpolation and Boltzmann transport (9 atoms, 3 bands, 259 irreducible k-points): 3 s on 4 vCPUs (AMD EPYC).", "Together these used 39 vCPU-minutes."]}}